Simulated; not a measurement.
{"formula": "Ba4RhPd", "space_group": "P2_1/c", "property": "electric field gradients and quadrupole couplings", "method": {"name": "r²SCAN", "program": "our DFT code", "known_error": "In our tests on 74 crystals, none a known magnet or with a U, 83 quadrupole couplings lay typically 10% from the measured ones, but small ones can be far off, and in four salts with nearly degenerate d orbitals Fe's Mössbauer splittings were mostly 1.6 to 3 times too large."}, "notes": ["The gradients are for atoms at rest. Vzz is the tensor's principal value of largest size. A coupling is the size of eQVzz/h, for the isotope's tabulated quadrupole moment Q (Stone, IAEA, INDC(NDS)-0833, 2021). A site's number counts its element's sites in the structure's order.", "The gradient at Pd is what is left of large parts that cancel. In our repeats of gradients over 0.3 × 10²¹ V/m² that passed our other checks, our DFT code's and VASP's sizes differed by over a quarter at 3 of 36 sites of Pd and 12 of 55 of Pt.", "The gradients are those of the magnetic state, whose order, uneven filling of the orbitals or slight distortion can give a site a gradient or an asymmetry that the structure's symmetry forbids. Where it makes a site's atoms differ, the largest is given. An NQR line leaves out the hyperfine field of that order, which would split it."], "caution": "Some of these results are doubtful; see the notes after them.", "structure": {"cell": {"a": 8.762, "b": 7.459, "c": 8.785, "beta": 116.24}, "sites": [["Ba", "4e", 0.1446, 0.2117, 0.3395], ["Ba", "4e", 0.34, 0.6925, 0.6427], ["Rh", "2a", 0, 0, 0], ["Pd", "2d", 0.5, 0, 0.5]], "relaxed_in": "r²SCAN", "starting_structure": "a calculated one from the Alexandria database"}, "values": {"sites": {"Ba1": {"Vzz_1e21_V_per_m2": 4.73, "asymmetry": 0.62, "Vzz_axis": "at 85° to its shortest bond (to Rh)", "isotope": "137Ba", "quadrupole_coupling_size_MHz": 27.0, "highest_NQR_line_MHz": 14.3}, "Ba2": {"Vzz_1e21_V_per_m2": 4.85, "asymmetry": 0.74, "Vzz_axis": "at 90° to its shortest bond (to Rh)", "isotope": "137Ba", "quadrupole_coupling_size_MHz": 27.7, "highest_NQR_line_MHz": 15.0}, "Rh": {"Vzz_1e21_V_per_m2": -1.75, "asymmetry": 0.93}, "Pd": {"Vzz_1e21_V_per_m2": -3.62, "asymmetry": 0.66, "isotope": "105Pd", "quadrupole_coupling_size_MHz": 57.8, "highest_NQR_line_MHz": 16.2}}}, "ground_state": {"method": "r²SCAN", "program": "our DFT code", "energy_above_hull_meV_per_atom": 22, "magnetic_order": "ferromagnetic", "kind_of_order_is_decided_in_this_method": false}, "notes_on_the_results": {"notes": ["At Rh and Pd, a coarser mesh of k-points may change the gradient by up to a quarter, or by 0.04 × 10²¹ V/m² where it is small.", "Where the asymmetry is near 1, Vzz's sign and axis say little.", "The remaining notes are on the crystal's structure and ground state.", "The magnetic order is undecided, since a rougher run with opposed spins, which are slight within the atomic spheres, ended near or below parallel spins and wasn't followed up. DFT often gives a metal weak moments that the real one lacks, so this one's may not be real."]}, "run_times": {"this_property": ["Our DFT code, r²SCAN single point with electric field gradients, 2 runs (12 atoms, spin-polarised): 1.8 min (192 k-points) and 3.0 min (360 k-points) on 16 vCPUs (AMD EPYC)."]}}